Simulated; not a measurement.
{"formula": "Ti6Pt7Ga16", "space_group": "Fm-3m", "property": "plasma frequency and Fermi velocity", "method": {"name": "r²SCAN", "program": "The DFT code and BoltzTraP2 26.3.1", "known_error": "In our tests on 28 metals, its plasma frequencies missed the measured ones by 13% in the median and were mostly too high, most of all in the magnets Fe and FeSn, at 1.7 and 2.6 times the measured."}, "notes": ["BoltzTraP2 interpolated the bands from 56 irreducible k-points. The sums over the Fermi surface are at 300 K, without spin–orbit coupling. The plasma frequency is Drude's, unscreened. All electrons are taken to have one mean free path λ, which isn't calculated. Correlations that make electrons heavier are left out."], "caution": "The crystal's structure or ground state is in some doubt; see the notes after the results.", "values": {"plasma_frequency_eV": 2.12, "rms_fermi_velocity_1e5_m_per_s": 2.79, "resistivity_times_mean_free_path_1e-16_ohm_m2": 35.2}, "structure": {"cell": {"a": 12.237}, "sites": [["Ti", "24e", 0.3245, 0, 0], ["Pt", "4a", 0, 0, 0], ["Pt", "24d", 0, 0.25, 0.25], ["Ga", "32f", 0.1217, 0.1217, 0.1217], ["Ga", "32f", 0.3462, 0.3462, 0.3462]], "relaxed_in": "r²SCAN", "starting_structure": "a calculated one from the Materials Project"}, "ground_state": {"method": "r²SCAN", "program": "dft", "energy_above_hull_meV_per_atom": 94, "magnetic_order": "none"}, "notes_on_the_results": {"notes": ["On their own k-mesh, these sums have 0.35 states per eV and atom at the Fermi level.", "The remaining notes are on the crystal's structure and ground state.", "Started from a learned potential's guess instead, DFT relaxes the crystal into another form, with space group Fm-3m and 15.75 Å³ per atom, which is 5 meV per atom lower, and which the energy above the hull doesn't count."]}, "run_times": {"this_property": ["r²SCAN single point with band energies, 5 runs (29 atoms, 5×5×5 k-mesh): from 14 s (bands at 16 k-points) to 1.7 min (bands at 320 k-points) on 16 vCPUs (AMD EPYC), summing to 4.2 min.", "BoltzTraP2, band interpolation and Boltzmann transport, 3 runs (29 atoms, 10 bands): from 4 s (16 irreducible k-points) to 5 s (56 irreducible k-points) on 4 vCPUs (AMD EPYC), summing to 14 s.", "Together these used 69 vCPU-minutes."]}}